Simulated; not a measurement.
{"material": "amorphous SiO₂/largely crystalline HfO₂ with an oxide layer of 75% La and 25% Mg", "family": "dipole layers between amorphous silica and largely crystalline hafnia", "design": {"dopant": "La", "codopant": "Mg", "share": 25}, "added_cations_1e14_per_cm2": {"La": 5.44, "Mg": 1.81}, "method": "Learned potentials made this structure. NEP89 quenched the two films, and PET-MAD relaxed them, and then, with every mass set to 25 u, melted the middle of the stack at 5000 K, held it at 3200 K for 4.5 ps, cooled it to 1400 K in 9 ps and then to 100 K, and relaxed it. r²SCAN at 500 eV (PAW, Γ point, dipole correction) then relaxed it for up to 12 steps, towards 0.12 eV/Å. Atoms tagged 0 stayed where the potentials put them, and those tagged 2 moved as one body. The undoped stacks' and crystalline oxides' values were calculated beforehand in the DFT code, with the same PAW files. A threshold shift is the vacuum step of a blank, which is the same stack with a layer of HfO₂, less this stack's.", "check_against_measurements": "This method missed its check: for six elements, differences between mean shifts were 0.32 V off, where 0.25 was allowed and predicting no change gives 0.44. That supports a large change's direction, and not its size. The other quantities are unchecked.", "limits": "There is no silicon channel, gate metal or fixed charge, and the layer was put at the interface by hand. The potentials have no explicit long-range electrostatics. PET-MAD's energies favour large dipoles more than r²SCAN's do, so it probably exaggerates differences between layers. The slab's free faces can set its gap. The melt's height is fixed by an assumed volume for each oxide, which the added thickness mostly repeats.", "note": "This is one small glass. Its step scatters from glass to glass by 0.6 to 1.2 V, depending on the layer, so only the mean of many is a prediction. A state's shares are as the DFT code divides it among the atoms, and another division would give other shares.", "zero_of_the_shifts": "The blank only adds HfO₂ to HfO₂, which should shift nothing, yet its vacuum step lies 0.26 ± 0.05 V from that of the stack with no layer, for an unknown cause. So the zero of these shifts is unsure by about that much, and those from the blank were mostly more negative than the measured ones.", "threshold_shift_of_all_cells_V": {"mean": -0.544, "standard_error": 0.069, "cells": 126, "mean_from_the_stack_with_no_layer": -0.279}, "r2SCAN": {"vacuum_step_hafnia_less_silica_eV": 0.62, "slab_gap_eV": 3.052, "highest_filled_state_shares": {"O": 0.95, "Si": 0.0, "Hf": 0.05, "La": 0.0, "Mg": 0.0}, "lowest_empty_state_shares": {"O": 0.59, "Si": 0.38, "Hf": 0.0, "La": 0.02, "Mg": 0.01}, "threshold_shift_V": -2.243, "largest_force_left_eV_per_angstrom": 0.111, "dopants": {"La": {"effective_coordination_number": 5.09, "oxygen_bond_angstrom": 2.394, "share_of_its_oxygens_on_Si": 0.48, "share_of_its_oxygens_on_Hf": 0.67}, "Mg": {"effective_coordination_number": 3.36, "oxygen_bond_angstrom": 1.939, "share_of_its_oxygens_on_Si": 0.83, "share_of_its_oxygens_on_Hf": 0.33}}, "Si_O_Si_bridges": 38, "oxygens_on_one_Si": 19, "O_O_bonds": 0}, "structure_from_the_learned_potentials": {"cell_angstrom": [10.5, 10.5, 29.0], "elements": "O Si O Si O O O Si Si Si Si O O O O O O O Si O O O O O O O O Si Si O O O Si Si Si Si O O O O O Si O Si Si O O Si O O O Si Si Si O O Si O O O O O O O O O O Si Si O O Si O O O O Hf O Hf O Hf O O O O O O O Hf O O O O Hf O Hf Hf Hf Hf Hf O O O O O O O O Hf Hf O O O O O O O O Hf Hf O O Hf O Hf O O Hf O Hf O Hf O O Hf O Hf O Hf Hf O Hf O O La O O La Mg O La O O O O La La O O Mg La O O", "tags": "1110001101110111100011001101110100101100111100011110000000010000010000011221121111111212211212212211222212111121112221121222222221121121221211221111111111111111111", "positions_angstrom": [[8.395, 8.958, 14.982], [2.248, 4.241, 14.397], [8.788, 0.622, 9.855], [8.991, 2.382, 6.303], [5.299, 9.043, 7.202], [9.316, 6.219, 5.217], [0.845, 3.489, 14.255], [6.864, 1.92, 11.672], [4.609, 7.704, 7.785], [0.451, 4.884, 10.378], [5.054, 3.367, 13.685], [5.67, 9.157, 15.845], [9.418, 9.768, 7.564], [8.257, 2.5, 12.298], [6.951, 5.647, 9.629], [3.399, 8.659, 14.612], [4.323, 5.104, 9.513], [3.86, 3.095, 8.09], [1.38, 1.75, 6.662], [6.755, 5.609, 5.209], [0.106, 3.641, 11.316], [4.93, 7.595, 9.372], [10.026, 8.776, 5.216], [5.055, 3.831, 5.95], [2.148, 5.833, 14.01], [6.859, 2.371, 10.05], [8.08, 2.36, 7.656], [5.45, 6.144, 9.994], [6.14, 6.181, 12.982], [0.882, 8.351, 12.637], [10.437, 7.407, 7.414], [3.419, 3.396, 13.597], [5.292, 5.45, 5.883], [2.692, 6.386, 6.234], [2.673, 0.919, 9.307], [8.342, 5.941, 8.842], [5.367, 6.294, 11.571], [9.657, 5.281, 9.463], [0.071, 2.704, 6.575], [8.96, 0.892, 5.598], [1.824, 4.428, 9.592], [4.895, 8.038, 14.89], [0.495, 6.28, 11.254], [10.482, 7.849, 11.383], [9.948, 10.167, 6.066], [8.339, 5.241, 7.402], [8.464, 3.611, 5.384], [7.668, 1.454, 8.988], [6.735, 0.331, 11.813], [7.733, 6.02, 12.913], [5.913, 7.688, 13.629], [4.161, 2.634, 6.568], [5.199, 0.071, 7.717], [8.218, 5.172, 5.783], [0.951, 0.298, 6.063], [2.693, 2.35, 5.896], [10.4, 7.28, 5.783], [2.547, 5.174, 7.327], [3.906, 0.121, 8.695], [10.462, 8.53, 9.819], [8.208, 7.57, 8.683], [5.4, 6.366, 7.25], [3.919, 6.022, 5.199], [6.625, 0.3, 8.424], [1.715, 1.569, 8.225], [2.175, 0.889, 10.753], [4.995, 1.237, 6.591], [9.597, 8.398, 8.414], [3.162, 4.442, 8.654], [3.12, 7.67, 7.128], [1.366, 6.71, 5.382], [9.51, 10.177, 15.043], [0.195, 1.095, 18.116], [1.756, 9.726, 23.796], [1.757, 6.228, 23.801], [3.233, 2.49, 19.157], [4.22, 4.218, 19.677], [1.754, 2.725, 23.797], [7.462, 9.182, 16.889], [0.1, 6.049, 20.212], [4.674, 0.995, 19.382], [8.61, 0.473, 16.201], [2.613, 5.109, 18.652], [5.214, 6.164, 20.141], [0.411, 9.357, 15.467], [4.161, 4.478, 21.787], [9.935, 7.669, 18.04], [9.41, 4.484, 21.786], [2.907, 7.977, 23.372], [3.47, 10.008, 18.671], [10.413, 9.665, 20.147], [9.414, 7.976, 21.788], [2.215, 7.891, 19.378], [2.903, 0.976, 23.369], [6.682, 0.979, 21.984], [1.099, 6.486, 18.595], [0.321, 9.726, 22.267], [5.572, 6.228, 22.271], [4.154, 8.27, 19.603], [8.872, 8.226, 19.685], [9.407, 0.982, 21.784], [1.436, 4.478, 21.982], [9.447, 9.73, 23.735], [9.445, 2.73, 23.737], [6.996, 8.223, 18.716], [9.449, 6.228, 23.743], [7.529, 7.06, 16.606], [5.539, 2.55, 15.0], [1.423, 7.632, 14.541], [6.529, 6.276, 18.473], [6.686, 4.479, 21.981], [10.374, 4.868, 17.858], [0.079, 2.884, 20.121], [4.634, 7.297, 17.95], [4.157, 0.977, 21.787], [7.008, 6.227, 23.8], [4.198, 9.729, 23.745], [8.383, 10.076, 18.67], [9.093, 5.807, 16.477], [8.153, 0.978, 23.369], [7.842, 4.798, 17.917], [4.198, 6.225, 23.74], [8.157, 7.977, 23.371], [1.441, 7.977, 21.981], [2.903, 4.475, 23.371], [7.005, 2.73, 23.798], [6.688, 7.976, 21.983], [5.568, 2.729, 22.271], [7.007, 9.726, 23.797], [9.46, 1.058, 19.624], [8.236, 2.601, 19.122], [5.569, 9.727, 22.272], [5.14, 4.665, 17.883], [5.429, 9.777, 20.218], [0.318, 2.728, 22.268], [5.593, 4.884, 13.747], [8.155, 4.478, 23.37], [1.432, 0.977, 21.98], [9.166, 4.439, 19.626], [0.32, 6.229, 22.271], [5.545, 2.771, 20.153], [3.655, 5.807, 16.872], [4.163, 7.983, 21.79], [4.195, 2.727, 23.739], [7.269, 2.679, 16.925], [4.715, 6.564, 15.465], [1.901, 6.996, 16.621], [1.488, 2.892, 17.667], [8.525, 7.616, 13.668], [10.011, 6.609, 14.762], [1.323, 9.701, 17.75], [2.388, 1.033, 16.565], [8.563, 4.196, 15.502], [9.814, 0.489, 13.696], [5.567, 2.667, 12.318], [4.233, 0.666, 15.636], [9.363, 4.322, 13.354], [8.94, 8.235, 11.796], [2.77, 4.189, 15.968], [7.84, 9.621, 10.922], [10.346, 1.328, 11.723], [8.054, 6.253, 19.893], [5.624, 1.069, 17.607]]}, "structure_after_r2SCAN": {"cell_angstrom": [10.5, 10.5, 29.0], "elements": "O Si O Si O O O Si Si Si Si O O O O O O O Si O O O O O O O O Si Si O O O Si Si Si Si O O O O O Si O Si Si O O Si O O O Si Si Si O O Si O O O O O O O O O O Si Si O O Si O O O O Hf O Hf O Hf O O O O O O O Hf O O O O Hf O Hf Hf Hf Hf Hf O O O O O O O O Hf Hf O O O O O O O O Hf Hf O O Hf O Hf O O Hf O Hf O Hf O O Hf O Hf O Hf Hf O Hf O O La O O La Mg O La O O O O La La O O Mg La O O", "tags": "1110001101110111100011001101110100101100111100011110000000010000010000011221121111111212211212212211222212111121112221121222222221121121221211221111111111111111111", "positions_angstrom": [[8.167, 9.171, 14.858], [2.113, 4.474, 14.258], [8.765, 0.725, 9.886], [8.991, 2.382, 6.303], [5.299, 9.043, 7.202], [9.316, 6.219, 5.217], [0.74, 3.654, 14.127], [6.786, 2.145, 11.622], [4.609, 7.704, 7.785], [0.474, 5.007, 10.377], [4.921, 3.587, 13.58], [5.471, 9.37, 15.719], [9.418, 9.768, 7.564], [8.19, 2.741, 12.191], [6.954, 5.66, 9.646], [3.206, 8.914, 14.51], [4.351, 5.088, 9.469], [3.86, 3.095, 8.09], [1.38, 1.75, 6.662], [6.755, 5.609, 5.209], [0.134, 3.798, 11.344], [4.919, 7.587, 9.362], [10.026, 8.776, 5.216], [5.055, 3.831, 5.95], [1.935, 6.062, 13.902], [6.784, 2.465, 9.965], [8.08, 2.36, 7.656], [5.441, 6.141, 9.996], [6.02, 6.353, 12.975], [0.865, 8.559, 12.545], [10.437, 7.407, 7.414], [3.305, 3.742, 13.385], [5.292, 5.45, 5.883], [2.692, 6.386, 6.234], [2.663, 0.897, 9.311], [8.342, 5.941, 8.842], [5.257, 6.291, 11.556], [9.679, 5.306, 9.431], [0.071, 2.704, 6.575], [8.96, 0.892, 5.598], [1.831, 4.501, 9.594], [4.691, 8.263, 14.77], [0.471, 6.427, 11.2], [10.482, 8.005, 11.328], [9.948, 10.167, 6.066], [8.339, 5.241, 7.402], [8.464, 3.611, 5.384], [7.63, 1.493, 8.993], [6.616, 0.567, 11.823], [7.61, 6.271, 12.839], [5.695, 7.884, 13.508], [4.161, 2.634, 6.568], [5.199, 0.071, 7.717], [8.218, 5.172, 5.783], [0.951, 0.298, 6.063], [2.693, 2.35, 5.896], [10.4, 7.28, 5.783], [2.547, 5.174, 7.327], [3.906, 0.121, 8.695], [10.51, 8.609, 9.753], [8.208, 7.57, 8.683], [5.4, 6.366, 7.25], [3.919, 6.022, 5.199], [6.625, 0.3, 8.424], [1.715, 1.569, 8.225], [2.157, 0.915, 10.751], [4.995, 1.237, 6.591], [9.597, 8.398, 8.414], [3.162, 4.442, 8.654], [3.12, 7.67, 7.128], [1.366, 6.71, 5.382], [9.285, 10.377, 14.927], [-0.071, 1.408, 18.047], [1.404, 10.023, 23.672], [1.405, 6.525, 23.676], [2.956, 2.763, 18.974], [3.92, 4.495, 19.559], [1.402, 3.022, 23.672], [7.243, 9.429, 16.773], [-0.232, 6.394, 20.074], [4.389, 1.275, 19.245], [8.421, 0.714, 16.059], [2.329, 5.375, 18.527], [4.888, 6.469, 20.006], [0.183, 9.564, 15.352], [3.809, 4.775, 21.662], [9.646, 7.907, 17.874], [9.058, 4.78, 21.661], [2.554, 8.274, 23.248], [3.245, 10.275, 18.413], [10.112, 9.943, 20.017], [9.062, 8.273, 21.663], [1.932, 8.188, 19.246], [2.551, 1.273, 23.245], [6.329, 1.276, 21.859], [0.836, 6.756, 18.482], [-0.032, 10.023, 22.143], [5.219, 6.524, 22.147], [3.87, 8.54, 19.462], [8.604, 8.474, 19.558], [9.055, 1.279, 21.66], [1.084, 4.775, 21.858], [9.095, 10.027, 23.611], [9.093, 3.027, 23.612], [6.729, 8.504, 18.593], [9.096, 6.525, 23.618], [7.257, 7.314, 16.486], [5.298, 2.675, 14.86], [1.267, 7.867, 14.492], [6.253, 6.553, 18.352], [6.333, 4.776, 21.856], [10.119, 5.142, 17.745], [-0.261, 3.185, 20.015], [4.373, 7.576, 17.802], [3.805, 1.274, 21.662], [6.656, 6.524, 23.675], [3.846, 10.026, 23.62], [8.134, 10.341, 18.526], [8.846, 6.096, 16.386], [7.8, 1.275, 23.244], [7.576, 5.081, 17.777], [3.846, 6.522, 23.616], [7.805, 8.274, 23.246], [1.088, 8.274, 21.856], [2.551, 4.772, 23.246], [6.652, 3.027, 23.673], [6.336, 8.273, 21.858], [5.215, 3.026, 22.146], [6.654, 10.023, 23.673], [9.149, 1.343, 19.51], [7.942, 2.873, 18.958], [5.216, 10.024, 22.147], [4.877, 4.935, 17.777], [5.1, 10.061, 20.093], [-0.034, 3.025, 22.143], [5.574, 5.054, 13.81], [7.803, 4.775, 23.246], [1.08, 1.274, 21.856], [8.872, 4.712, 19.502], [-0.032, 6.526, 22.146], [5.23, 3.05, 20.03], [3.418, 6.066, 16.765], [3.811, 8.28, 21.665], [3.842, 3.024, 23.615], [7.004, 2.965, 16.768], [4.463, 6.788, 15.326], [1.665, 7.251, 16.512], [1.212, 3.169, 17.477], [8.446, 7.828, 13.575], [9.832, 6.837, 14.673], [1.012, 9.998, 17.658], [2.033, 1.29, 16.371], [8.403, 4.45, 15.392], [9.583, 0.597, 13.525], [5.501, 2.973, 12.194], [3.963, 0.83, 15.636], [9.261, 4.571, 13.292], [8.933, 8.388, 11.713], [2.631, 4.416, 15.823], [7.825, 9.864, 11.082], [10.36, 1.536, 11.718], [7.735, 6.519, 19.781], [5.403, 1.343, 17.513]]}, "run_times": ["melt and quench of 2 cells with the learned potential PET-MAD, 64 runs (163 atoms): 2,056 to 5,463 s each on 4 vCPUs (AMD EPYC, Intel Xeon).", "r²SCAN relaxation, 126 runs (163 atoms): 130 to 1,142 s each on 16 vCPUs (AMD EPYC, Intel Xeon).", "HSE06 single point, 4 runs (163 atoms): 418 to 1,018 s each on 16 vCPUs (AMD EPYC, Intel Xeon)."]}